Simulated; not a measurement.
{"formula": "Ag2MgGeO4", "space_group": "I-4", "property": "surface energy and band edges", "of": {"face": "(1 1 2)", "terminations": ["O, with 2 O at 0.39 Å beneath it as cut", "O, with Ag2MgGe at 1.73 Å beneath it as cut"]}, "method": {"name": "r²SCAN on a slab", "program": "dft"}, "notes": ["The cut parts a slightly buckled plane of atoms, and a face that ends in the whole plane can have very different values.", "The cut breaks 10.0 Ag–O (2.37 to 2.40 Å) and 5.0 Mg–O (1.95 Å) bonds per nm², for the two new faces together.", "The slab's two sides differ, so its energy and stress are their means, and any pair of numbers is in the order of the terminations.", "The slab is bare and stoichiometric. A learned potential (PET-OMat) chose its cut.", "The remaining notes are on the crystal's structure and ground state.", "r²SCAN puts Cu's and Ag's filled d levels too high, so such a compound's gap is typically 0.8 to 1.5 eV too narrow, and can close."], "caution": "Some of these results are doubtful; see the notes after them.", "structure": {"cell": {"a": 5.054, "c": 8.599}, "sites": [["Ag", "2a", 0, 0, 0], ["Ag", "2c", 0, 0.5, 0.25], ["Mg", "2b", 0, 0, 0.5], ["Ge", "2d", 0, 0.5, 0.75], ["O", "8g", 0.1624, 0.2665, 0.6324]], "relaxed_in": "r²SCAN", "starting_structure": "a calculated one from the Alexandria database", "slab": {"atoms": 48, "thickness_A": 16.5, "surface_cell": {"a": 5.59, "b": 7.15, "gamma": 90.0}}}, "values": {"mean_surface_energy_J_per_m2": null, "ionisation_energy_eV": null, "electron_affinity_eV": null}, "ground_state": {"method": "r²SCAN", "program": "dft", "energy_above_hull_meV_per_atom": 42, "magnetic_order": "none"}, "notes_on_the_results": {"notes": ["As cut, the slab has an electric field inside, from a polar cut or from charge that passes between its sides, and it wasn't relaxed. Another termination of this face needn't have one. Such a field tilts a slab's levels, and makes its energy depend on its thickness. So its figures are unreliable, and none is given as a value."], "on_the_method": {"known_error": "None applies, since it gives no value."}}, "run_times": {"this_property": ["The learned potential PET-OMat, first guess at the structure, which DFT may not use (8 atoms): 7 s on 4 vCPUs (Intel Xeon).", "The learned potential PET-OMat, screening and relaxations of candidate slabs, 5 runs (at most 128 atoms): from 1.9 min (1 face) to 11 min (14 faces) on 16 vCPUs (AMD EPYC), summing to 19 min.", "r²SCAN single point, 22 runs: from 9 s (16 atoms, 144 k-points) to 8.8 min (80 atoms, 66 k-points, cell with vacuum) on 16 vCPUs, summing to 45 min.", "r²SCAN single point, 4 runs: from 24 s (8 atoms, 360 k-points) to 91 s (40 atoms, 8 k-points, cell with vacuum) on 4 vCPUs (Intel Xeon), summing to 3.4 min.", "r²SCAN single point, 4 runs: from 26 s (8 atoms, 312 k-points) to 3.8 min (40 atoms, 24 k-points, cell with vacuum) on 4 vCPUs (Intel Xeon), summing to 6.5 min.", "r²SCAN single point (16 atoms, 990 k-points): 5 s on one H100 GPU.", "r²SCAN relaxation in a fixed cell (40 atoms, 15 k-points, cell with vacuum, 7 steps): 6.7 min on 4 vCPUs (AMD EPYC 7R43).", "r²SCAN relaxation in a fixed cell, 3 runs (15 k-points, cell with vacuum): from 1.8 min (48 atoms, 8 steps) to 3.2 min (80 atoms, 7 steps) on 16 vCPUs (Intel Xeon), summing to 6.8 min.", "r²SCAN single point with band energies, 2 runs (bands at 22 k-points, cell with vacuum): 88 s (80 atoms, 18 k-points) and 2.6 min (56 atoms, 24 k-points) on 16 vCPUs.", "r²SCAN single point with band energies, 2 runs (8 atoms, bands at 1 k-point): 9 s (128 k-points) and 11 s (6×6×6 k-mesh) on 4 vCPUs (Intel Xeon).", "HSE06 single point with band energies (8 atoms, 128 k-points, bands at 1 k-point): 27 s on 16 vCPUs (Intel Xeon).", "HSE06 single point, 2 runs (8 k-points, cell with vacuum): 60 s (40 atoms) and 2.1 min (48 atoms) on 16 vCPUs (AMD EPYC).", "Together these used 22 vCPU-hours and 5 s of an H100.", "These runs were for 7 cuts of its faces together."]}}